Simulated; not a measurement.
{"formula": "MoN", "space_group": "P6_3mc", "property": "dilute substitutional solute", "of": {"solute": "Cu"}, "method": {"name": "r²SCAN supercell, relaxed in a fixed cell and corrected for its strain", "program": "dft", "known_error": "In pure non-magnetic metals, plain r²SCAN missed 22 measured heats of solution by 0.13 eV on average and up to 0.5, 32 changes of volume by 0.6 Å³ and up to 3.8, with transition metals' the worst, and 18 bindings with a vacancy by 0.07 eV and up to 0.2, and all three heats at saturation were 0.3 to 0.7 eV too high; no compound was checked."}, "notes": ["One atom of Cu took the place of one of Mo or N in a supercell of 96 atoms that repeats every 9.9 Å, and the atoms were relaxed in the fixed cell. Each of four unlike sites was calculated.", "An element's sites are numbered in the order in which the structure lists them."], "values": {"heat_of_solution_from_its_element_eV": null, "heat_of_solution_at_saturation_eV": null, "change_of_volume_Å3_per_solute_atom": null}, "structure": {"cell": {"a": 5.737, "c": 5.638}, "sites": [["Mo", "2a", 0, 0, 0], ["Mo", "6c", 0.4858, 0.5142, 0.0066], ["N", "2b", "1/3", "2/3", 0.7313], ["N", "6c", 0.1665, 0.8335, 0.263]], "relaxed_in": "r²SCAN", "starting_structure": "a measured one from the Crystallography Open Database"}, "ground_state": {"method": "r²SCAN", "program": "dft", "energy_above_hull_meV_per_atom": 33, "magnetic_order": "none"}, "notes_on_the_results": {"notes": ["With the Cu on Mo1, a check fails. The crystal itself has a lower form, into which the defect lets it relax. With the atom put back, the supercell of 96 atoms relaxes to 5 meV per atom under the crystal, or 0.48 eV in all. There Mo has moved furthest, by 0.15 Å, and to within 0.1 Å the space group is P2_1/c. In a metal, so small a gain may come from the sampling of k-points. With the Cu on Mo2, a check fails. The crystal itself has a lower form, into which the defect lets it relax. With the atom put back, the supercell of 96 atoms relaxes to 5 meV per atom under the crystal, or 0.49 eV in all. There Mo has moved furthest, by 0.15 Å, and to within 0.1 Å the space group is P2_1/c. In a metal, so small a gain may come from the sampling of k-points. So the numbers below are only as calculated, and none counts as a value.", "Its heat of solution on Mo1 is 2.12 eV, counted from fcc Cu (space group Fm-3m). By these energies the host lies above a mixture of other phases, and so can't grow in equilibrium. The conditions that those would set stand in for its growth, with a chemical potential, counted from the element at 0 K, of 0.00 eV for Mo. The heat would be 2.13 eV on Mo2, 3.95 eV on N1 and 4.04 eV on N2. None of the compounds of Cu that were calculated would form first in that growth, so the heat at saturation is the same. The higher the heat at saturation, the less dissolves. The host lies 33 meV per atom above its competing phases of other formulas, and is taken as level with them for the chemical potentials, which is a convention: setting them by the host and some of those phases could move a heat by many times that much.", "With the Cu on Mo1, relaxing moves the nearest atoms: 6 N by 0.04 Å outwards on average. The Cu ends 0.15 Å off the site, and as nearest neighbours has 6 N at 2.12 to 2.32 Å. By the cell's stress and the host's bulk modulus, each atom of Cu would shrink the crystal by 1.4 Å³, or 14% of a mean atom's volume. The solute is set against the supercell relaxed without it, which lies 0.48 eV under the undistorted crystal. The Cu has next to no moment.", "With the Cu on N1, a check fails. The crystal itself has a lower form, into which the defect lets it relax. With the atom put back, the supercell of 96 atoms relaxes to 5 meV per atom under the crystal, or 0.48 eV in all. There Mo has moved furthest, by 0.27 Å, and to within 0.1 Å the space group is P2_1/c. In a metal, so small a gain may come from the sampling of k-points. With the Cu on N2, a check fails. The crystal itself has a lower form, into which the defect lets it relax. With the atom put back, the supercell of 96 atoms relaxes to 5 meV per atom under the crystal, or 0.48 eV in all. There Mo has moved furthest, by 0.15 Å, and to within 0.1 Å the space group is P2_1/c. In a metal, so small a gain may come from the sampling of k-points. That bears only on a much dearer site's figure.", "No site between the atoms was calculated. Each cell was relaxed again after the Cu had been pushed 0.3 Å off its place, so that no symmetry could hold it. That lowered the cell's energy by 0.40 eV for the lone Cu on Mo1, 1.03 eV for the lone Cu on N1 and 0.11 eV for the lone Cu on N2, and the results above are for those forms. A lower form may still have been missed. Zero-point motion and the entropy of vibrations are left out."]}, "run_times": {"this_property": ["Choice of a supercell: 2 s on 16 vCPUs (AMD EPYC).", "r²SCAN single point, 19 runs: from 16 s (16 atoms, 1,080 k-points) to 11 min (96 atoms, 180 k-points) on 16 vCPUs, summing to 93 min.", "r²SCAN single point, 2 runs (16 atoms, 1,080 k-points): 25 to 32 s each on 4 vCPUs (AMD EPYC).", "r²SCAN single point, 2 runs (96 atoms): 6 s (3×3×3 k-mesh, spin-polarised) and 12 s (180 k-points) on one H100 GPU.", "r²SCAN relaxation in a fixed cell, 6 runs (96 atoms, 3×3×3 k-mesh): from 4 s (5 steps) to 9 s (9 steps) on one H100 GPU, summing to 41 s.", "r²SCAN relaxation in a fixed cell, 9 runs (96 atoms, 3×3×3 k-mesh): from 1.7 min (8 steps) to 11 min (7 steps) on 16 vCPUs, summing to 33 min.", "Together these used 34 vCPU-hours and 59 s of an H100.", "Its runs, timed or not, include those on the perfect crystal, but not any shared ones behind its elements' energies and its competing phases."]}}